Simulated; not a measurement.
{"formula": "ZrTi4In", "space_group": "Cmmm", "property": "altermagnetism and spin splitting", "method": {"name": "r²SCAN", "program": "dft", "known_error": "Its classing of a given order agreed with a second analysis for all 137 antiferromagnets in our tests, so it is as sure as the calculated order and structure."}, "notes": ["In the calculated order, spins are opposed in all of the Ti1–Ti1 pairs at 2.81 Å and in none of the Ti1–Ti2 pairs at 2.81 Å. An element's sites are numbered as they come in the structure. The real crystal's pattern can be another.", "The remaining notes are on the crystal's structure and ground state.", "r²SCAN can give a metal moments that are too large, or that the real one lacks, and can choose the wrong order."], "values": {"is_altermagnet": false, "largest_spin_moment_within_a_sphere_μB": 0.59}, "structure": {"cell": {"a": 4.355, "b": 12.298, "c": 4.246}, "sites": [["Zr", "2a", 0, 0, 0], ["Ti", "4i", 0, 0.3221, 0], ["Ti", "4j", 0, 0.1723, 0.5], ["In", "2c", 0.5, 0, 0.5]], "relaxed_in": "r²SCAN", "starting_structure": "a calculated one from the Alexandria database"}, "ground_state": {"method": "r²SCAN", "program": "dft", "energy_above_hull_meV_per_atom": 35, "magnetic_order": "antiferromagnetic"}, "notes_on_the_results": {"notes": ["It isn't an altermagnet, since an inversion takes one spin's atoms to the other's, which makes the two spins' bands the same at every k-point. None of the orders that were searched is one."]}}